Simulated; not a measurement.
{"formula": "La4FeSb2Se10", "space_group": "Pbcm", "property": "a calculation that gave no result", "of": "relaxed structure and ground state", "method": {"name": "vdW-DF2", "program": "VASP 6.6.1", "in_general": "The crystal is relaxed with density functional theory in VASP, a plane-wave PAW code, using vdW-DF2, a nonlocal van der Waals functional, with spin. DFT starts from a learned potential's guess (PET-MAD or PET-OMat) where that lies near the starting structure, and from the starting structure too where the guess goes far. A few collinear magnetic orders are tried wherever a moment survives, and the relaxation keeps the starting symmetry unless such an order lowers it. All this is at 0 K, for perfectly ordered crystals, without zero-point energy, spin–orbit coupling or a Hubbard U. VASP gives the energies, forces and stresses, and our own optimiser moves the atoms and the cell, with the stress corrected for the finite cutoff."}, "notes": ["Its times may leave out other runs that it had begun."], "structure": {"relaxed_in": null, "starting_structure": "a measured one from the Crystallography Open Database", "before_relaxation": {"space_group": "Pbcm", "cell": {"a": 15.596, "b": 7.869, "c": 13.96}, "sites": [["La", "4c", 0.1208, 0.25, 0], ["La", "4c", 0.6236, 0.25, 0], ["La", "4d", 0.188, 0.6262, 0.25], ["La", "4d", 0.4354, 0.371, 0.25], ["Fe", "4c", 0.3764, 0.25, 0], ["Sb", "4d", 0.034, 0.9507, 0.25], ["Sb", "4d", 0.2842, 0.0493, 0.25], ["Se", "4d", 0.1292, 0.2439, 0.25], ["Se", "4d", 0.3706, 0.7579, 0.25], ["Se", "8e", 0.0444, 0.5813, 0.1029], ["Se", "8e", 0.207, 0.5836, 0.6026], ["Se", "8e", 0.2885, 0.0756, 0.6027], ["Se", "8e", 0.4652, 0.0824, 0.1061]]}}, "notes_on_the_results": {"notes": ["It was stopped before it finished."]}, "run_times": {"this_calculation": ["The learned potential PET-OMat, first guess at the structure, which DFT may not use (68 atoms): 9 s on 4 vCPUs (AMD EPYC).", "VASP, vdW-DF2 single point (68 atoms, 4 k-points, spin-polarised, light settings): 5.0 h on 32 vCPUs (AMD EPYC).", "The learned potential PET-OMat, finite-difference Hessian to precondition DFT's relaxation (68 atoms): 18 s on 4 vCPUs (AMD EPYC).", "VASP, vdW-DF2 relaxation, unfinished (68 atoms, 12 k-points, spin-polarised): 5.0 h on 32 vCPUs (AMD EPYC).", "Together these used 321 vCPU-hours."]}}